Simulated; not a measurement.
{"series": "Scattering at TiSi2(001), with about 8 annealed adsorbed atoms on each nm²", "what_changes": "the element", "about": "These values are gathered from the members' own records, and the series may have further members that aren't given here. A pair of members is compared in the methods that have both. The methods disagree on it if two put it in opposite orders, each by more than any stated margin, and it's otherwise too close to tell if one is within that margin. Signs are counted likewise. A percentage is null where the mean size is within the margin. Agreement between methods doesn't show that they're right.", "quantities": [{"quantity": "drift_lost", "methods_and_checks": ["Plane-wave PAW DFT in the DFT code gave the probabilities with which the face reflects each Bloch state at the Fermi level of a half-infinite crystal into each other one. Boltzmann's equation then gave what that costs a current along the face, with the crystal's own band velocities and one mean free path for all states. Nothing is fitted. Structures were relaxed in r²SCAN (with rVV10 under a sheet), in cells about 1 nm wide, but for steps and ordered layers. A learned potential first relaxed any defects and roughness, and annealed or melted any cover that was laid at random, which may have ordered. All methods share those structures. Faces and their endings were chosen by their geometry, and not by their energies. drift_lost is 0 for a face that keeps every electron's velocity along it, and 1 for a diffuse one, and it passes 1 where electrons are turned back. One minus it is the specularity that gives a thick film the same resistivity under Fuchs' boundary condition on this crystal's own Fermi surface. That isn't the one that the free-electron formula would fit, nor the share that keeps its wavevector. The added resistivity times the thickness is for one such face on a film that is much thicker than the mean free path, and doesn't depend on that path. Both are means over the current's directions in the face, unless one is named. A point defect's cross-section is the rise in drift_lost over the flat bare face's, times the area for each defect. The atoms are frozen. Left out are roughness on scales beyond the cell, any conduction by surface states or by a covering layer itself, collisions while an electron lingers at the face, and a thin film's own quantised bands. This method missed its lab check. The main method differed from 14 measured rises in resistivity of thin single-crystal films, of 6 elemental metals, by a factor of 1.8 on average (all too low), with a guessed roughness or cover and the other face diffuse. In the one magnet it was over fourfold too low. It differed from 12 measured effects of covering or roughening a face by a factor of 2.0 on average, and on differences between one metal's covers did hardly better than predicting none. Nearly all of those measurements are from one laboratory. No compound has a firm check. Earlier calculations of scattering at faces missed too. For adsorbates in eight small cells, a cutoff of 570 eV, a thicker slab and a denser self-consistent mesh each moved drift_lost by at most 1.5%, four times the summed k-points by at most 3% (but one bare face's by 7%), and a deeper and finer relaxation by at most 6%. Cells 1.5 times as wide moved it by at most 3% for four rough faces and by +13% for an oxidised one, and raised four lone adsorbates' cross-sections by 0 to 23%. A smearing of 0.2 eV can itself change a face's reflections. Quantum wave packets, in tight-binding models fitted to DFT, were run on wide unrelaxed films 4 to 10 nm thick, with a lifetime of 15 fs. Their rise over the bulk's resistivity was the following multiple of this model's for the same finite film: 1.07 to 1.4 for rough Cu(111) and Cu(100), 1.4 to 1.6 for rough Rh(111), 1.6 to 2.4 for rough Mo(100), 0.8 to 0.9 for flat Cu(111), 1.2 to 1.3 for flat Rh(111), and 1.6 to 1.9 for flat Mo(100). On flat Cu(100) they gave a rise of 2 to 4%, where this model gives under 0.5%."], "members": [{"member": "flat and bare", "note": "In this cell the flat bare face is reconstructed, with its outermost atoms 0.16 Å rms off the crystal's period. It may differ in another cell or when warm.", "r²SCAN": 0.263, "PBEsol": 0.246, "LAK": 0.267}, {"member": "about 8 C atoms on each nm², laid at random and annealed", "note": "In this cell the flat bare face is reconstructed, with its outermost atoms 0.16 Å rms off the crystal's period. It may differ in another cell or when warm.", "r²SCAN": 0.812, "PBEsol": 0.812, "LAK": 0.815}, {"member": "about 8 F atoms on each nm², laid at random and annealed", "note": "In this cell the flat bare face is reconstructed, with its outermost atoms 0.16 Å rms off the crystal's period. It may differ in another cell or when warm. Its two samples' drift_lost differs by 0.31.", "r²SCAN": 0.574, "PBEsol": 0.581, "LAK": 0.574}, {"member": "about 8 H atoms on each nm², laid at random and annealed", "note": "In this cell the flat bare face is reconstructed, with its outermost atoms 0.16 Å rms off the crystal's period. It may differ in another cell or when warm.", "r²SCAN": 0.763, "PBEsol": 0.76, "LAK": 0.764}, {"member": "about 8 N atoms on each nm², laid at random and annealed", "note": "In this cell the flat bare face is reconstructed, with its outermost atoms 0.16 Å rms off the crystal's period. It may differ in another cell or when warm. Its two samples' drift_lost differs by 0.06.", "r²SCAN": 0.806, "PBEsol": 0.808, "LAK": 0.81}, {"member": "about 8 O atoms on each nm², laid at random and annealed", "note": "In this cell the flat bare face is reconstructed, with its outermost atoms 0.16 Å rms off the crystal's period. It may differ in another cell or when warm.", "r²SCAN": 0.809, "PBEsol": 0.803, "LAK": 0.811}], "agreement": {"margin": 0.02, "all methods": {"on_each_member's_sign": {"agree": 6, "disagree": 0}, "on_each_pair's_order": {"agree": 12, "disagree": 0, "too_close_to_tell": 3}}, "PBEsol against r²SCAN": {"on_each_member's_sign": {"agree": 6, "disagree": 0}, "on_each_pair's_order": {"agree": 12, "disagree": 0, "too_close_to_tell": 3}, "mean_difference": -0.00283, "mean_absolute_difference_as_percent_of_the_mean_size": 0.9, "mean_absolute_difference_in_changes_between_members_as_percent_of_their_mean_size": 4.2}, "LAK against r²SCAN": {"on_each_member's_sign": {"agree": 6, "disagree": 0}, "on_each_pair's_order": {"agree": 12, "disagree": 0, "too_close_to_tell": 3}, "mean_difference": 0.00233, "mean_absolute_difference_as_percent_of_the_mean_size": 0.3, "mean_absolute_difference_in_changes_between_members_as_percent_of_their_mean_size": 0.9}}}]}